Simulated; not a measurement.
{"formula": "Cu3Au2Zn2", "space_group": "C2/m", "property": "orbital make-up of the electronic states", "method": {"name": "r²SCAN, with Löwdin's projections of the states", "program": "our DFT code", "known_error": "In our tests on 61 crystals, our DFT code and VASP agreed within 0.05 eV on a centre and 1 point on a share nine times in ten, but another choice of orbitals often changes a share by 10 to 60% of itself, and typically moves a centre by 0.1 eV, or by 0.3 for an early metal's d and 0.7 for a metal's p."}, "notes": ["Our DFT code projects the states on free atoms' orbitals, made orthogonal by Löwdin's method, and our own script averages over energy, so counts and shares are approximate.", "A shell's centre is the mean energy of the middle 80% of its filled states, over all its element's atoms, and its marks are the means around their 10% and 90% points. Its count includes its share of the bonds, so a formally empty shell has one too.", "In our tests against measurement (in arXiv:1505.05245 and arXiv:2007.11150), r²SCAN put the d states of Zn and Cd 1.6 to 3.2 eV too high.", "Energies are from the Fermi level, and states are counted down to −12 eV, or −17 for Zn 3d. A shell may have gaps between its marks, so its centre is a mean and needn't be a level. Weight in a distant band can pull a mark far out, and the centre too.", "Densities of states are of both spins, and are converged to about 5%, except beside narrow peaks and in dips. Those at the Fermi level are averaged over about 0.1 eV, so beside a steep edge they take in its tail.", "These states are calculated without spin–orbit coupling, which would split Au 5d."], "caution": "Some of these results are doubtful; see the notes after them.", "structure": {"cell": {"a": 12.335, "b": 2.743, "c": 6.569, "beta": 118.44}, "sites": [["Cu", "2a", 0, 0, 0], ["Cu", "4i", 0.3015, 0, 0.7228], ["Au", "4i", 0.3646, 0, 0.1782], ["Zn", "4i", 0.0815, 0, 0.4237]], "relaxed_in": "r²SCAN", "starting_structure": "a calculated one from the Alexandria database"}, "values": {"filled_shells": {"Cu 3d": {"electrons_per_atom": 9.8, "centre_eV": -2.89, "lower_mark_eV": -4.3, "upper_mark_eV": -2.0}, "Au 5d": {"electrons_per_atom": 9.8, "centre_eV": -5.01, "lower_mark_eV": -6.9, "upper_mark_eV": -2.9}, "Zn 3d": {"electrons_per_atom": 10.0, "centre_eV": -7.85, "lower_mark_eV": -8.3, "upper_mark_eV": -6.9}}, "states_at_the_fermi_level_per_eV_per_atom": 0.26, "mean_states_per_eV_per_atom_in_ranges_from_the_fermi_level": {"−1.5 to 0 eV": 0.32, "−0.3 to 0 eV": 0.29, "0 to 0.3 eV": 0.25, "0 to 1.5 eV": 0.25}, "shares_at_the_fermi_level_percent": {"Cu 3d": 14, "Au 5d": 9, "Zn 3d": 1, "the rest": 77}, "states_at_the_fermi_level_per_eV_per_atom_of_its_element": {"Cu 3d": 0.083, "Au 5d": 0.079, "Zn 3d": 0.005}}, "ground_state": {"method": "r²SCAN", "program": "our DFT code", "energy_above_hull_meV_per_atom": 75, "magnetic_order": "none"}, "notes_on_the_results": {"notes": ["Within 1.5 eV of the Fermi level the density of states, per eV and atom and averaged over about 0.1 eV, is highest (0.42) at the lower end of that range. Within 1.5 eV of the Fermi level it is lowest (0.21) at the upper end of that range.", "The rest of the states lies in shells that aren't named, such as most elements' outer s, or in no orbital, as between the atoms. At the Fermi level it is so large that the named shells are a poor description. Most metals' empty p shells aren't projected on, so their neighbours' counts and shares take in part of that weight.", "The remaining notes are on the crystal's structure and ground state.", "The crystal's relaxation began in space group P-1 with 7 atoms in the primitive cell, and ended within 0.03 Å of the higher symmetry of space group C2/m."]}, "run_times": {"this_property": ["Our DFT code, r²SCAN single point with density of states (7 atoms, 546 k-points, 3,600-point k-mesh for the density of states): 53 s on 16 vCPUs (AMD EPYC)."]}}